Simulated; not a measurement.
{"formula": "FePt2Cu3", "space_group": "Fddd", "property": "magnetic ground state among collinear orders", "method": {"name": "r²SCAN", "program": "dft", "known_error": "On metals of V to Ni other than oxides and halides in our tests, it told rightly whether a magnet has a net moment or is an antiferromagnet in 82 of 96, made strong magnets' net moments 14% too large on average, and gave moments to 13 of 22 that have no magnetic order. Its competing phases and elements may have used any of our builds. Put on one zero, their energies agreed within 0.13 meV per atom in nine of ten, but about one magnetic run in fifty ended in another state."}, "notes": ["The moments are spins alone, and a site's is that within a sphere whose radius is about 0.4 of its atom's shortest bond.", "The values with spin–orbit coupling rest on a further run, with no atom moved and the spins started along c. All the others leave it out.", "Moments that are too large can reverse the polarisation's sign, as they do in iron.", "r²SCAN puts the magnetic metals Cr, Fe and Co too low in energy beside many of their compounds, so one that has been made can seem unstable, most of all where that element is among its competing phases.", "In our tests r²SCAN made most magnetic metals' net moments too large, a few by over half. A weak moment can be several times too large, and even a large one may not be real."], "caution": "Some of these results are doubtful; see the notes after them.", "structure": {"origin_choice": 2, "cell": {"a": 5.276, "b": 7.551, "c": 15.705}, "sites": [["Fe", "8a", 0.125, 0.125, 0.125], ["Pt", "16g", 0.125, 0.125, 0.2972], ["Cu", "8b", 0.125, 0.125, 0.625], ["Cu", "16g", 0.125, 0.125, 0.4621]], "relaxed_in": "r²SCAN", "starting_structure": "a calculated one from the Alexandria database"}, "values": {"magnetic_order": "ferromagnetic", "kind_of_order_is_decided_in_this_method": true, "net_moment_μB_per_formula_unit": 3.5, "magnetisation_T": 0.52, "site_moments_μB": {"Fe": 3.28, "Pt": 0.18}, "spin_polarisation_at_fermi_level_percent": -38, "with_spin_orbit": {"sizes_of_spin_moments_μB": {"Fe": 3.27, "Pt": 0.17}, "net_spin_moment_μB_per_formula_unit": 3.45}, "without_it_on_the_same_k_points": {"sizes_of_spin_moments_μB": {"Fe": 3.28, "Pt": 0.18}, "net_spin_moment_μB_per_formula_unit": 3.48}, "list_of_orders": [{"order": "parallel spins", "energy_meV_per_magnetic_atom": 0}, {"order": "spins opposed in 1/4 of the Fe–Fe pairs at 4.55 Å, half at 4.61 Å and 1/4 at 7.02 Å", "energy_meV_per_magnetic_atom": 15.6}, {"order": "spins opposed in half of the Fe–Fe pairs at 4.55 Å, none at 4.61 Å and half at 7.02 Å", "energy_meV_per_magnetic_atom": 28}, {"order": "spins opposed in 1/4 of the Fe–Fe pairs at 4.55 Å, half at 4.61 Å and 3/4 at 7.02 Å", "energy_meV_per_magnetic_atom": 33}, {"order": "spins opposed in all of the Fe–Fe pairs at 4.55 Å, none at 4.61 Å and all at 7.02 Å", "energy_meV_per_magnetic_atom": 43}]}, "ground_state": {"method": "r²SCAN", "program": "dft", "energy_above_hull_meV_per_atom": 55}, "notes_on_the_results": {"notes": ["By their coarse meshes of k-points, the list's energies can be several meV off.", "The polarisation is averaged over about 0.1 eV, and is negative since it favours the minority spin.", "This is the lowest state found from eight collinear starts. The list's distances and energies, per Fe, are from rougher runs with fewer k-points, on the structure relaxed from parallel spins. With the two compared states relaxed and with the full k-points, the best other state of short period (spins opposed in half of the pairs at 4.55 Å, none at 4.61 Å and half at 7.02 Å) lies 28 meV per Fe higher. An order that turns over less often, as with two layers up and two down, or unevenly, as with one spin in four, lies closer to parallel spins, at +15.3 meV per Fe with the full k-points, but isn't counted as the best other state. The list leaves out further states, from +58 up.", "By our own fit to the orders' energies, the couplings compete. So a non-collinear order, which this search leaves out, may be lower."]}}